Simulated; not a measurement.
{"formula": "CrPd14Sn", "space_group": "P4/mmm", "property": "magnetocrystalline anisotropy and orbital moments", "method": {"name": "r²SCAN with spin–orbit coupling, in the projected form, by second variation, summed by tetrahedra", "program": "dft", "known_error": "On 20 ferromagnetic metals in our tests, given their measured structures and orders, it had the measured easy direction for 16 and the anisotropy constant within a factor of two for 10, but another order can reverse its sign. r²SCAN has no unique form for spins that can tilt. On 60 random magnets with small cells, in the DFT code but with smearing, older PAW data and coarser k-meshes, the spin–orbit part in its multicollinear form, which we trust less, differed from the projected form's by a median of 21%, and had the other sign for 6. In the projected form, second variation came within 10% of self-consistent runs for 56 of the 58 of those that had both."}, "notes": ["These values belong to the calculated collinear order, which may well not be the real one, and another order would have others.", "The anisotropy is for 0 K, and includes the dipolar energy. We haven't tested the orbital moments against measurements.", "An element's sites are numbered as they come in the structure.", "The remaining notes are on the crystal's structure and ground state.", "r²SCAN puts the magnetic metals Cr, Fe and Co too low in energy beside many of their compounds, so one that has been made can seem unstable, most of all where that element is among its competing phases.", "r²SCAN can give a metal moments that are too large, or that the real one lacks, and can choose the wrong order."], "caution": "Some of these results are doubtful; see the notes after them.", "values": {"anisotropy_constant_MJ_per_m3": 0.02, "anisotropy_energy_meV_per_magnetic_atom": 0.03, "easy_axis": "c", "direction_is_clear_of_the_k_point_error": false, "spin_magnetisation_T": 0.15, "orbital_moments_μB": {"spins along c": {"Cr": 0.026, "Pd1": 0.02, "Pd2": 0.013, "Pd3": 0.013, "Pd4": 0.011, "Pd5": 0.013}, "spins along a": {"Cr": 0.034, "Pd1": 0.014, "Pd2": 0.017, "Pd3": 0.011, "Pd4": 0.011, "Pd5": 0.011}}}, "structure": {"cell": {"a": 5.569, "c": 7.81}, "sites": [["Cr", "1a", 0, 0, 0], ["Pd", "1b", 0, 0, 0.5], ["Pd", "1d", 0.5, 0.5, 0.5], ["Pd", "2e", 0, 0.5, 0.5], ["Pd", "2f", 0, 0.5, 0], ["Pd", "8r", 0.248, 0.248, 0.2482], ["Sn", "1c", 0.5, 0.5, 0]], "relaxed_in": "r²SCAN", "starting_structure": "a calculated one from the Alexandria database"}, "ground_state": {"method": "r²SCAN", "program": "dft", "energy_above_hull_meV_per_atom": 16, "magnetic_order": "ferromagnetic", "kind_of_order_is_decided_in_this_method": false}, "notes_on_the_results": {"notes": ["Spin–orbit coupling is added to the collinear state by second variation. In r²SCAN the spin moments within atomic spheres are Cr 3.36, Pd1 0.10, Pd2 −0.17, Pd3 −0.07, Pd5 −0.04 μB.", "The easy axis comes out as c. Spins at right angles to it, along a, cost 0.030 meV per magnetic atom more, so K = 0.020 MJ/m³, to within about 0.054 from the k-points and how they are summed. K is too near its error, so which direction is easier isn't settled.", "In meV per magnetic atom, the energy along a less that along c is made of +0.0251 from spin–orbit coupling in second variation with smearing, +0.0164 from removing the smearing and −0.0117 from the dipolar fields between the atoms (without a sample's shape). Half the change in each element's spin–orbit energy is Cr +0.0590, Pd −0.0398, Sn +0.0174. That splits what two elements cause together equally between them, and would add up to the first part if second order were exact. The shares leave out what removing the smearing adds, so they are at best a rough guide to which element causes the anisotropy.", "Orbital moments are means over a site's atoms, projected on orthogonalised (Löwdin) atomic orbitals, in second variation, and positive where parallel to the atom's spin.", "The anisotropy field 2|K|/M would be 0.332 T and the hardness 1.06, but no field, magnetic hardness or energy product is given as a value, since K's sign isn't settled.", "The dipolar part is summed over the spin density of the run without spin–orbit coupling. It leaves out each atom's field on itself, taking an atom to be all the points that lie nearest to it.", "In its projected form, r²SCAN sees the spin density only along the direction that is being tested, so a tilt of the spins away from that direction has no exchange field.", "By the DFT code's own check, second variation's spin–orbit part may be off even in sign, through terms of higher order in the coupling or too coarse a k-mesh.", "The finest k-mesh has 1,960 points. The directions' energies are summed on it by tetrahedra, which have no smearing but converge more slowly with the k-mesh. The density, the spin and orbital moments and the elements' shares have a Gaussian smearing of 0.1 eV. The PAW data and the cutoff, of 528 eV, are the defaults of the DFT code.", "The remaining notes are on the crystal's structure and ground state.", "The magnetic order is undecided, since the lowest states are too close to rank with confidence."]}, "run_times": {"this_property": ["r²SCAN single point (16 atoms, 245 k-points, spin-polarised): 24 s on 8 vCPUs (Intel Xeon).", "NumPy and SciPy, dipolar sum over the spin density: 6 s on 8 vCPUs (Intel Xeon).", "r²SCAN single point with force-theorem magnetic anisotropy, continued from the converged state (16 atoms, 245 k-points, 1,960-point k-mesh for the non-self-consistent bands, spin-polarised): 4.2 min on 8 vCPUs (Intel Xeon).", "Together these used 38 vCPU-minutes."]}}